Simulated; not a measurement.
{"formula": "ScMgAg2", "space_group": "P4/mmm", "property": "Bader charges", "method": {"name": "r²SCAN, with Bader's analysis of the density", "program": "our DFT code", "known_error": "In our tests on over 100 crystals, our DFT code's and VASP's mean charges of an element differed by 0.01 e in the median, and by about 0.3 e at most, in perchlorates, where our DFT code's match a calculation with all the electrons."}, "notes": ["A Bader charge is not an oxidation state: in a salt it's usually smaller, and in an alloy it also counts how the atoms share the space.", "Our own script averages the atoms' charges, and gives any maximum of the density on a bond between two like atoms of a non-metal or metalloid to those atoms.", "Electrons between the atoms, as in an electride, count as an atom's unless the density has a maximum there."], "structure": {"cell": {"a": 3.365, "c": 6.74}, "sites": [["Sc", "1a", 0, 0, 0], ["Mg", "1b", 0, 0, 0.5], ["Ag", "2h", 0.5, 0.5, 0.2525]], "relaxed_in": "r²SCAN", "starting_structure": "a calculated one from the Open Quantum Materials Database"}, "values": {"mean_charges_e": {"Sc": 1.55, "Mg": 1.53, "Ag": -1.54}, "mean_basin_volumes_Å3": {"Sc": 11.8, "Mg": 6.7, "Ag": 28.9}}, "ground_state": {"method": "r²SCAN", "program": "our DFT code", "energy_above_hull_meV_per_atom": 24, "magnetic_order": "none"}, "notes_on_the_results": {"notes": ["The remaining notes are on the crystal's structure and ground state.", "The crystal lies 24 meV per atom above another structure of this formula, one from the Materials Project in space group Fm-3m."]}, "run_times": {"this_property": ["Our DFT code, r²SCAN single point with Bader charges (4 atoms, 2,744 k-points): 24 s on 4 vCPUs (Intel Xeon)."]}}